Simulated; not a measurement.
{"formula": "ZnSO4", "space_group": "I-4", "property": "electric field gradients and quadrupole couplings", "method": {"name": "r²SCAN", "program": "dft", "known_error": "In our tests on 74 crystals, 83 quadrupole couplings of various elements lay typically 10% from the measured ones, and within 25% four times in five, though small ones can be far off."}, "notes": ["The gradients are for atoms at rest. Vzz is the tensor's principal value of largest size. A coupling is the size of eQVzz/h, for the isotope's tabulated quadrupole moment Q (Stone, IAEA, INDC(NDS)-0833, 2021).", "The remaining notes are on the crystal's structure and ground state.", "The gap in r²SCAN is typically 20 to 30% too narrow, by our tests."], "values": {"sites": {"Zn": {"Vzz_1e21_V_per_m2": 0.95, "asymmetry": 0.0, "Vzz_axis": "along c", "isotope": "67Zn", "quadrupole_coupling_size_MHz": 2.79, "highest_NQR_line_MHz": 0.838}, "S": {"Vzz_1e21_V_per_m2": -0.44, "asymmetry": 0.0, "isotope": "33S", "quadrupole_coupling_size_MHz": 0.74, "highest_NQR_line_MHz": 0.37}, "O": {"Vzz_1e21_V_per_m2": 14.3, "asymmetry": 0.25, "isotope": "17O", "quadrupole_coupling_size_MHz": 8.83, "highest_NQR_line_MHz": 2.62}}}, "structure": {"cell": {"a": 4.9, "c": 7.466}, "sites": [["Zn", "2a", 0, 0, 0], ["S", "2c", 0, 0.5, 0.25], ["O", "8g", 0.149, 0.2999, 0.1385]], "relaxed_in": "r²SCAN", "starting_structure": "a calculated one from the Alexandria database"}, "ground_state": {"method": "r²SCAN", "program": "dft", "energy_above_hull_meV_per_atom": 15, "magnetic_order": "none"}, "notes_on_the_results": {"notes": ["The remaining notes are on the crystal's structure and ground state.", "The crystal lies 15 meV per atom above another structure of this formula, one built by analogy with a form of MgSO₄, in space group Cmcm.", "Another structure of this formula, a measured one (COD 9009831) in space group Pnma, lies 12 meV per atom below the crystal."]}, "run_times": {"this_property": ["r²SCAN single point with electric field gradients (6 atoms, 432 k-points): 9 s on 4 vCPUs (Intel Xeon)."]}}